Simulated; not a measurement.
{"formula": "Ir2AuB2", "space_group": "I4/mmm", "property": "Mössbauer parameters", "of": {"nucleus": "193Ir"}, "method": {"name": "r²SCAN", "program": "dft", "known_error": "These runs use's own PAW data, which differ from the ground state's."}, "notes": ["Spin–orbit coupling is left out, which can move the gradients at and beside Ir and Au. In our tests it moved some heavy elements' by next to nothing, and Bi's in Bi₂Se₃ by over half."], "values": {"sites": {"Ir": {"isomer_shift_mm_per_s": -0.01, "quadrupole_splitting_mm_per_s": 1.47, "Vzz_1e21_V_per_m2": 9.55, "asymmetry": 0, "Vzz_axis": "along c"}}}, "structure": {"cell": {"a": 2.926, "c": 14.202}, "sites": [["Ir", "4e", 0, 0, 0.3573], ["Au", "2a", 0, 0, 0], ["B", "4d", 0, 0.5, 0.25]], "relaxed_in": "r²SCAN", "starting_structure": "a calculated one from the Alexandria database"}, "ground_state": {"method": "r²SCAN", "program": "dft", "energy_above_hull_meV_per_atom": 49, "magnetic_order": "none"}, "notes_on_the_results": {"notes": ["The parameters are for atoms at rest. Velocities are for the γ ray of 73 keV. The splitting has the sign of eQVzz, for the ground level's tabulated quadrupole moment Q of +751 mb (Stone, IAEA, INDC(NDS)-0833, 2021).", "By Löwdin's projections in the DFT code, Ir's d orbitals hold 7.88 electrons, and dxy + dx²−y² − (dxz + dyz)/2 − dz² is +0.24, with z along the axis of Vzz. These counts move charge from anions to cations, so they compare only between sites with like neighbours, and to about 0.03 electron. A positive imbalance makes Vzz more positive, but uneven p orbitals, which aren't counted, often outweigh it.", "The isomer shift is against Ir metal, from the density at the nucleus by a straight line that is fitted to the measured shifts of 7 sites. So few sites make the known error itself unsure, and five of them are complex ions, which we calculated in salts of our own choice."]}, "run_times": {"this_property": ["r²SCAN single point with electric field gradients (5 atoms, 6,400 k-points): 19 s on 4 vCPUs (Intel Xeon).", "r²SCAN single point with electric field gradients on a coarser k-mesh as a check (5 atoms, 3,125 k-points): 22 s on 4 vCPUs (Intel Xeon).", "r²SCAN single point (5 atoms, 1,600 k-points): 8 s on 4 vCPUs (AMD EPYC).", "Together these used 3.3 vCPU-minutes."]}}